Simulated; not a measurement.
{"formula": "KNa2LaBr6", "space_group": "R3", "property": "spin–orbit splittings at the band edges", "method": {"name": "r²SCAN with spin–orbit coupling", "program": "dft", "known_error": "In our tests on 11 semiconductors with no atom heavier than tellurium, r²SCAN's split-off energies were typically 5% under the measured ones (in Carrier and Wei, arXiv:cond-mat/0403409), while its gaps are usually too narrow, and its spin splittings have had only one test against measurement (Sakano et al., arXiv:1205.3005)."}, "notes": ["The bands, and so the gap, were made self-consistent with spin–orbit coupling, with no atom moved.", "Coordinates of k are in the reciprocal axes of the conventional cell.", "The remaining notes are on the crystal's structure and ground state.", "The gap of a halide in r²SCAN+rVV10 is typically 25 to 35% too narrow, by our tests."], "structure": {"cell": {"a": 7.557, "c": 20.324}, "sites": [["K", "3a", 0, 0, 0], ["Na", "3a", 0, 0, 0.2009], ["Na", "3a", 0, 0, 0.7108], ["La", "3a", 0, 0, 0.5153], ["Br", "9b", -0.0037, 0.3165, 0.1134], ["Br", "9b", 0.0674, 0.7177, 0.2776]], "relaxed_in": "r²SCAN+rVV10", "starting_structure": "a calculated one from the Alexandria database"}, "values": {"r²SCAN_gap_without_the_coupling_eV": 4.45, "r²SCAN_gap_with_the_coupling_eV": 4.25, "valence_top_at": "near k = (0.04, 0, 0.04)", "conduction_bottom_at": "near k = (0, 0, 1)", "valence_spin_splitting_meV": 3, "valence_spin_splitting_coefficient_α_eV_Å": 0.1, "conduction_spin_splitting_meV": 3, "conduction_spin_splitting_coefficient_α_eV_Å": "under 0.05"}, "ground_state": {"method": "r²SCAN+rVV10", "program": "dft", "energy_above_hull_meV_per_atom": 58, "magnetic_order": "none"}, "notes_on_the_results": {"notes": ["Without the coupling, neither edge is a threefold level that lies clear of the other bands, so no split-off energy is given.", "Spins at the valence edge: the band's two branches lie 3.3 meV apart. The edge lies 0.042 Å⁻¹ from Γ, where time reversal makes them meet, and 1.5 meV higher than the band there. Near Γ they part by 2αk, with a linear coefficient α of 0.10 eV Å across [0 0 1] and under 0.05 along it. The spins circle round the point at right angles to k, in Rashba's pattern. Their component along any one axis makes up at most 49% of their squared length, with each direction of k weighted by its splitting squared. Rashba's pattern makes up 94% of the spins' squared length, with the same weights.", "Spins at the conduction edge: the band's two branches lie 2.9 meV apart. The edge lies 0.155 Å⁻¹ from the zone-boundary point k = (0, 0, 1.5), where time reversal makes them meet, and 1.4 meV lower than the band there. Near that point they have no splitting that is linear in k, or one with a coefficient under 0.05 eV Å. The fit gives about 0.011, which is too small to be resolved here."]}, "run_times": {"this_property": ["r²SCAN single point, 2 runs (10 atoms): 6 s (3×3×3 k-mesh) and 16 s (5×5×5 k-mesh) on 4 vCPUs.", "r²SCAN single point with band energies, 2 runs (10 atoms, 3×3×3 k-mesh): 26 s (bands at 42 k-points) and 29 s (bands at 52 k-points) on 4 vCPUs (Intel Xeon).", "r²SCAN+SOC single point with band energies (10 atoms, 3×3×3 k-mesh, with a search for the band edges over many further k-points): 68 s on 16 vCPUs (Intel Xeon).", "Together these used 23 vCPU-minutes."]}}